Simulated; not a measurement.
{"formula": "Li2NiMn2O6", "space_group": "Cmce", "property": "altermagnetism and spin splitting", "method": {"name": "r²SCAN+U (U = 2.4 eV on Ni and 1.7 eV on Mn)", "program": "dft", "known_error": "Its classing of a given order agreed with a second analysis for all 137 antiferromagnets in our tests, and r²SCAN overstated the largest splitting by 40% in the one metal that we set against photoemission (Yang et al., arXiv:2405.12575)."}, "notes": ["These values belong to the calculated collinear order, which may well not be the real one, and another order would have others.", "In the calculated order, spins are parallel out to 2.81 Å, and opposed in all of the Mn–Ni pairs at 2.86 Å and in none of the Mn–Mn pairs at 2.91 Å. The real crystal's pattern can be another.", "A mean splitting is over a k-mesh with points where symmetry allows no splitting, which in our tests made it typically 5% too low, and can hide most of a small one.", "The remaining notes are on the crystal's structure and ground state.", "In our tests on oxides, the gap in r²SCAN with a U missed measured ones by 0.5 eV on average, and was about as often too wide as too narrow.", "r²SCAN+U can choose the wrong magnetic order, or give one to a crystal that really has none."], "caution": "The crystal's structure or ground state is in some doubt; see the notes after the results.", "values": {"is_altermagnet": true, "largest_spin_moment_within_a_sphere_μB": 2.62, "wave_type": "d", "mean_splitting_in_the_top_1_eV_of_filled_states_eV": 0.004, "mean_splitting_in_the_bottom_1_eV_of_empty_states_eV": 0.003, "largest_splitting_in_those_filled_states_eV": 0.037, "is_clearly_below_other_sorts_of_order": false, "best_other_order_less_best_altermagnet_meV_per_magnetic_atom": 0.0}, "structure": {"cell": {"a": 8.635, "b": 4.976, "c": 10.087}, "sites": [["Li", "8e", 0.25, 0.0802, 0.25], ["Ni", "4a", 0, 0, 0], ["Mn", "8d", 0.3372, 0, 0], ["O", "8f", 0, 0.1483, 0.5992], ["O", "16g", 0.1812, 0.1778, 0.8951]], "relaxed_in": "r²SCAN+U (U = 2.4 eV on Ni and 1.7 eV on Mn)", "starting_structure": "a measured one from the Crystallography Open Database"}, "ground_state": {"method": "r²SCAN+U", "program": "dft", "energy_above_hull_meV_per_atom": 85, "magnetic_order": "antiferromagnetic", "kind_of_order_is_decided_in_this_method": false}, "notes_on_the_results": {"notes": ["It is an altermagnet, of d-wave type. No translation or inversion takes one spin's atoms to the other's, but a twofold rotation does. So the two spins' bands are split, with a sign that changes across two surfaces through Γ. Of the orders that were searched, the best that isn't an altermagnet lies within 0.5 meV per Ni or Mn atom of it, which is too close to rank. That compares the best order of each sort on the structure and k-points of the search's rougher runs, and so leaves out what each gains by relaxing. The two oppose about the same shares of the near pairs of spins, so a list of orders by those shares may show them as one. An order that alternates from cell to cell is no altermagnet. For each of the 5 distinct ways to double the cell, the one that is most like this order was also run, with no atom moved from this order's own relaxed structure. The lowest of those, which alternates across the (001) planes, lies within 0.5 meV per Ni or Mn atom of it, which is too close to rank. The energy that is given for the best other order counts the lowest of the doubled cells too.", "The splittings leave out spin–orbit coupling, and are between each band and the same band of the other spin at its k-point. The largest splitting found in the top 1 eV of the filled states is 0.037 eV, between −0.71 and −0.67 eV from the valence top, at a point near k = (0, 0.5, 0.25). Bands are paired in order of energy, which understates a splitting where they cross. Here k is in the reciprocal axes of the conventional cell.", "The remaining notes are on the crystal's structure and ground state.", "The magnetic order is undecided, since the lowest states are too close to rank with confidence.", "The gap depends on the order: in r²SCAN+U and on the same k-points, another state, with a net moment of 4.0 μB per formula unit, has a gap that is 0.07 eV narrower."]}, "run_times": {"this_property": ["r²SCAN+U single point, 6 runs (spin-polarised): from 24 s (22 atoms, 128 k-points) to 98 s (44 atoms, 64 k-points) on 16 vCPUs (AMD EPYC), summing to 5.8 min."]}}